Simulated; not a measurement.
{"formula": "Sr2Rh3Si", "space_group": "R-3m", "property": "orbital make-up of the electronic states", "method": {"name": "r²SCAN, with Löwdin's projections of the states", "program": "our DFT code", "known_error": "In our tests on 61 crystals, our DFT code and VASP agreed within 0.05 eV on a centre and 1 point on a share nine times in ten, but another choice of orbitals often changes a share by 10 to 60% of itself, and typically moves a centre by 0.1 eV, or by 0.3 for an early metal's d and 0.7 for a metal's p."}, "notes": ["Our DFT code projects the states on free atoms' orbitals, made orthogonal by Löwdin's method, and our own script averages over energy, so counts and shares are approximate.", "A shell's centre is the mean energy of the middle 80% of its filled states, over all its element's atoms, and its marks are the means around their 10% and 90% points. Its count includes its share of the bonds, so a formally empty shell has one too.", "Energies are from the Fermi level, and states are counted down to −12 eV, or −17 for Si 3p. A shell may have gaps between its marks, so its centre is a mean and needn't be a level. Weight in a distant band can pull a mark far out, and the centre too.", "Densities of states are of both spins, and are converged to about 5%, except beside narrow peaks and in dips. Those at the Fermi level are averaged over about 0.1 eV, so beside a steep edge they take in its tail.", "The rest of the states lies in shells that aren't named, such as most elements' outer s, or in no orbital, as between the atoms. Most metals' empty p shells aren't projected on, so their neighbours' counts and shares take in part of that weight.", "The empty d shell of Sr is projected on for the shares, and not for the counts.", "The d shell of Sr is wide enough to take in part of the neighbours' states, so its weight at the Fermi level can be too high."], "values": {"filled_shells": {"Rh 4d": {"electrons_per_atom": 8.7, "centre_eV": -2.05, "lower_mark_eV": -3.7, "upper_mark_eV": -0.8}, "Si 3p": {"electrons_per_atom": 3.1, "centre_eV": -3.23, "lower_mark_eV": -4.7, "upper_mark_eV": -0.9}}, "states_at_the_fermi_level_per_eV_per_atom": 0.46, "mean_states_per_eV_per_atom_in_ranges_from_the_fermi_level": {"−1.5 to 0 eV": 1.11, "−0.3 to 0 eV": 0.43, "0 to 0.3 eV": 0.44, "0 to 1.5 eV": 0.4}, "shares_at_the_fermi_level_percent": {"Rh 4d": 58, "Si 3p": 16, "Sr 4d": 12, "the rest": 14}, "states_at_the_fermi_level_per_eV_per_atom_of_its_element": {"Sr 4d": 0.16, "Rh 4d": 0.53, "Si 3p": 0.43}}, "structure": {"cell": {"a": 5.676, "c": 11.938}, "sites": [["Sr", "6c", 0, 0, 0.3721], ["Rh", "9d", 0.5, 0, 0.5], ["Si", "3a", 0, 0, 0]], "relaxed_in": "r²SCAN", "starting_structure": "a calculated one from the Alexandria database"}, "ground_state": {"method": "r²SCAN", "program": "our DFT code", "energy_above_hull_meV_per_atom": 50, "magnetic_order": "none"}, "notes_on_the_results": {"notes": ["Within 1.5 eV of the Fermi level the density of states, per eV and atom and averaged over about 0.1 eV, is highest (2.02) at −0.90 eV. Within 1.5 eV of the Fermi level it is lowest (0.29) at +1.00 eV."]}, "run_times": {"this_property": ["Our DFT code, r²SCAN single point with density of states, 2 runs (6 atoms, 8×8×8 k-mesh, 15×15×15 k-mesh for the density of states): 13 s each on 16 vCPUs (AMD EPYC).", "Of these, the runs added for the analysis of the shells (methods run: r²SCAN) used 3.5 vCPU-minutes.", "Of these, the runs added for the analysis of the Fermi level (methods run: r²SCAN) used 3.5 vCPU-minutes.", "A calculation may also rest on runs that weren't added for it."]}}